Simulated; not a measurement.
{"material": "amorphous Sn₀.₈Lu₀.₂O₁.₉ on 4H-SiC", "family": "amorphous insulators on GaN and silicon carbide", "design": {"channel": "4H-SiC", "host": "Sn", "guest": "Lu", "share": 0.2, "nitrogen": 0}, "what": "one periodic stack of amorphous Sn₀.₈Lu₀.₂O₁.₉ and 4H-SiC(0001), with two interfaces", "formula": "Lu6Sn24C120H24O69Si120", "method": "Quenched from the melt with the learned potential PET-MAD, and partly relaxed in r²SCAN with the channel's inner planes held. The barriers use this stack's line-up, HSE06 edges for the channel, and dielectric-dependent PBE0 edges for the vibrating glass. The channel is two mirrored halves, whose backs are capped with hydrogen and face each other across a gap.", "check_against_measurements": {"summary": "Barriers for holes were compared with 18 photoemission values from three groups, mostly of simple oxides on GaN. A change of insulator within one group's values was 0.63 eV off, against 1.03 eV for predicting no change, but among the metal oxides alone it was hardly better than predicting no change. Barriers for electrons failed the same check (1.6 eV off, no better than no change), and oxynitrides, the interface's own dipole and the other properties are unchecked.", "properties": {"barrier for holes": {"bar": "missed, with an error in a change of 0.63 eV, where 0.5 was allowed and predicting no change gives 1.03", "least_change_taken_as_resolved": "0.65 eV"}}, "failed": {"barrier for electrons": "an error in a change of 1.63 eV, against a bar of 0.50 and 1.60 for predicting no change"}}, "known_limit": "Against 12 measured cases on GaN and SiC, ten of this method's conduction edges were within about 0.8 eV, as often high as low. MgO's was about 3 eV too low, and that of an oxide of Al and Ti 1.5 eV too high. So a change in the barrier for electrons between insulators was no better than predicting none.", "caveats": ["By our own rule, a cell is partly crystallised if its cations' strongest Bragg peak is over half a perfect crystal's. Glassy ones have 0.15 to 0.4 of it, and some lie between.", "The hybrid's gaps of these glasses can miss those of real films by about 2 eV either way. Silica's is 9.9 eV against a measured 8.9 (Afanas'ev and Stesmans, 2000), and MgO's barriers on GaN are 2.3 eV for holes and 0.1 for electrons, against a measured 1.2 and 2.8 (Supardan and colleagues, 2019)."], "quench_ps": 13.8, "partly_crystallised": false, "strongest_bragg_peak_of_the_cations": 0.486, "barriers_ev": {"electrons": -1.346, "holes": 1.542}, "r2scan_gap_at_one_k_point_ev": 0.007, "largest_force_left_ev_angstrom": 0.103, "structure_from_learned_potential": {"lattice_angstrom": [[9.228, 5.328, 0.0], [-9.228, 5.328, 0.0], [0.0, 0.0, 42.829]], "sites_fractional": [["Si", 0.002, 0.5023, 0.6408], ["Si", 0.1681, 0.8388, 0.6394], ["Si", 0.0004, 0.0056, 0.6399], ["Si", 0.1655, 0.3363, 0.6424], ["Si", 0.3344, 0.6708, 0.6401], ["Si", 0.335, 0.169, 0.6396], ["Si", 0.5013, 0.5064, 0.6401], ["Si", 0.6677, 0.8395, 0.6411], ["Si", 0.4985, 0.0044, 0.6408], ["Si", 0.6663, 0.3378, 0.6409], ["Si", 0.8364, 0.6752, 0.6406], ["Si", 0.8341, 0.1719, 0.641], ["C", 0.1681, 0.6699, 0.6253], ["C", 0.3348, 0.003, 0.6242], ["C", 0.1673, 0.1715, 0.6256], ["C", 0.3326, 0.5027, 0.6261], ["C", 0.5009, 0.8373, 0.6259], ["C", 0.501, 0.3391, 0.6252], ["C", 0.6682, 0.6727, 0.6254], ["C", 0.8326, 0.0034, 0.6254], ["C", 0.6658, 0.1703, 0.6258], ["C", 0.8353, 0.5056, 0.6263], ["C", 0.001, 0.8385, 0.6251], ["C", 0.0014, 0.336, 0.6254], ["Si", 0.1669, 0.6669, 0.5814], ["Si", 0.3338, 0.0004, 0.581], ["Si", 0.1665, 0.1678, 0.5816], ["Si", 0.3327, 0.4999, 0.5817], ["Si", 0.5002, 0.834, 0.5816], ["Si", 0.5003, 0.3345, 0.5814], ["Si", 0.667, 0.6678, 0.5815], ["Si", 0.8329, 0.0003, 0.5815], ["Si", 0.6663, 0.1673, 0.5817], ["Si", 0.8336, 0.501, 0.5819], ["Si", 0.9999, 0.8341, 0.5813], ["Si", 0.0004, 0.3335, 0.5817], ["C", 0.1667, 0.5, 0.5665], ["C", 0.3333, 0.8333, 0.5665], ["C", 0.1667, 1.0, 0.5665], ["C", 0.3333, 0.3333, 0.5665], ["C", 0.5, 0.6667, 0.5665], ["C", 0.5, 0.1667, 0.5665], ["C", 0.6667, 0.5, 0.5665], ["C", 0.8333, 0.8333, 0.5665], ["C", 0.6667, 1.0, 0.5665], ["C", 0.8333, 0.3333, 0.5665], ["C", 0.0, 0.6667, 0.5665], ["C", 0.0, 0.1667, 0.5665], ["Si", 0.1667, 0.5, 0.5223], ["Si", 0.3333, 0.8333, 0.5223], ["Si", 0.1667, 1.0, 0.5223], ["Si", 0.3333, 0.3333, 0.5223], ["Si", 0.5, 0.6667, 0.5223], ["Si", 0.5, 0.1667, 0.5223], ["Si", 0.6667, 0.5, 0.5223], ["Si", 0.8333, 0.8333, 0.5223], ["Si", 0.6667, 1.0, 0.5223], ["Si", 0.8333, 0.3333, 0.5223], ["Si", 0.0, 0.6667, 0.5223], ["Si", 0.0, 0.1667, 0.5223], ["C", 0.1667, 0.6667, 0.5075], ["C", 0.3333, 0.0, 0.5075], ["C", 0.1667, 0.1667, 0.5075], ["C", 0.3333, 0.5, 0.5075], ["C", 0.5, 0.8333, 0.5075], ["C", 0.5, 0.3333, 0.5075], ["C", 0.6667, 0.6667, 0.5075], ["C", 0.8333, 0.0, 0.5075], ["C", 0.6667, 0.1667, 0.5075], ["C", 0.8333, 0.5, 0.5075], ["C", 0.0, 0.8333, 0.5075], ["C", 0.0, 0.3333, 0.5075], ["Si", 0.1667, 0.6667, 0.4635], ["Si", 0.3333, 0.0, 0.4635], ["Si", 0.1667, 0.1667, 0.4635], ["Si", 0.3333, 0.5, 0.4635], ["Si", 0.5, 0.8333, 0.4635], ["Si", 0.5, 0.3333, 0.4635], ["Si", 0.6667, 0.6667, 0.4635], ["Si", 0.8333, 0.0, 0.4635], ["Si", 0.6667, 0.1667, 0.4635], ["Si", 0.8333, 0.5, 0.4635], ["Si", 0.0, 0.8333, 0.4635], ["Si", 0.0, 0.3333, 0.4635], ["C", 1.0, 0.5, 0.4489], ["C", 0.1667, 0.8333, 0.4489], ["C", 0.0, 0.0, 0.4489], ["C", 0.1667, 0.3333, 0.4489], ["C", 0.3333, 0.6667, 0.4489], ["C", 0.3333, 0.1667, 0.4489], ["C", 0.5, 0.5, 0.4489], ["C", 0.6667, 0.8333, 0.4489], ["C", 0.5, 1.0, 0.4489], ["C", 0.6667, 0.3333, 0.4489], ["C", 0.8333, 0.6667, 0.4489], ["C", 0.8333, 0.1667, 0.4489], ["Si", 1.0, 0.5, 0.4047], ["Si", 0.1667, 0.8333, 0.4047], ["Si", 0.0, 0.0, 0.4047], ["Si", 0.1667, 0.3333, 0.4047], ["Si", 0.3333, 0.6667, 0.4047], ["Si", 0.3333, 0.1667, 0.4047], ["Si", 0.5, 0.5, 0.4047], ["Si", 0.6667, 0.8333, 0.4047], ["Si", 0.5, 1.0, 0.4047], ["Si", 0.6667, 0.3333, 0.4047], ["Si", 0.8333, 0.6667, 0.4047], ["Si", 0.8333, 0.1667, 0.4047], ["C", 0.1667, 0.6667, 0.39], ["C", 0.3333, 0.0, 0.39], ["C", 0.1667, 0.1667, 0.39], ["C", 0.3333, 0.5, 0.39], ["C", 0.5, 0.8333, 0.39], ["C", 0.5, 0.3333, 0.39], ["C", 0.6667, 0.6667, 0.39], ["C", 0.8333, 0.0, 0.39], ["C", 0.6667, 0.1667, 0.39], ["C", 0.8333, 0.5, 0.39], ["C", 0.0, 0.8333, 0.39], ["C", 0.0, 0.3333, 0.39], ["H", 0.1667, 0.6667, 0.365], ["H", 0.3333, 0.0, 0.365], ["H", 0.1667, 0.1667, 0.365], ["H", 0.3333, 0.5, 0.365], ["H", 0.5, 0.8333, 0.365], ["H", 0.5, 0.3333, 0.365], ["H", 0.6667, 0.6667, 0.365], ["H", 0.8333, 0.0, 0.365], ["H", 0.6667, 0.1667, 0.365], ["H", 0.8333, 0.5, 0.365], ["H", 0.0, 0.8333, 0.365], ["H", 0.0, 0.3333, 0.365], ["Si", 0.9978, 0.5005, 0.9999], ["Si", 0.164, 0.8326, 0.9998], ["Si", 0.9987, 0.9996, 0.0008], ["Si", 0.1673, 0.3362, 0.0013], ["Si", 0.3297, 0.6675, 0.0001], ["Si", 0.3283, 0.1658, 0.0003], ["Si", 0.4987, 0.5021, 0.9997], ["Si", 0.6621, 0.8341, 0.9996], ["Si", 0.4948, 0.0018, 0.9976], ["Si", 0.664, 0.3318, 0.0006], ["Si", 0.8277, 0.6622, 0.9991], ["Si", 0.8346, 0.1699, 0.9973], ["C", 0.1635, 0.6664, 0.0153], ["C", 0.3303, 0.0009, 0.0146], ["C", 0.1651, 0.1677, 0.0158], ["C", 0.3344, 0.5033, 0.0154], ["C", 0.4954, 0.8362, 0.0145], ["C", 0.4967, 0.3336, 0.0147], ["C", 0.6643, 0.667, 0.0148], ["C", 0.8315, 0.0024, 0.0139], ["C", 0.6653, 0.1649, 0.0135], ["C", 0.8307, 0.4983, 0.0152], ["C", 0.9959, 0.8302, 0.0145], ["C", 0.9981, 0.3338, 0.0145], ["Si", 0.1661, 0.6666, 0.0587], ["Si", 0.3331, 0.0001, 0.0584], ["Si", 0.1667, 0.1668, 0.059], ["Si", 0.3341, 0.501, 0.0588], ["Si", 0.4991, 0.8342, 0.0582], ["Si", 0.4994, 0.3336, 0.0585], ["Si", 0.6662, 0.6666, 0.0584], ["Si", 0.8328, 0.0008, 0.058], ["Si", 0.6666, 0.1657, 0.0578], ["Si", 0.833, 0.4998, 0.0586], ["Si", 0.999, 0.8323, 0.0583], ["Si", 0.999, 0.333, 0.0584], ["C", 0.1667, 0.5, 0.0734], ["C", 0.3333, 0.8333, 0.0734], ["C", 0.1667, 1.0, 0.0734], ["C", 0.3333, 0.3333, 0.0734], ["C", 0.5, 0.6667, 0.0734], ["C", 0.5, 0.1667, 0.0734], ["C", 0.6667, 0.5, 0.0734], ["C", 0.8333, 0.8333, 0.0734], ["C", 0.6667, 1.0, 0.0734], ["C", 0.8333, 0.3333, 0.0734], ["C", 0.0, 0.6667, 0.0734], ["C", 0.0, 0.1667, 0.0734], ["Si", 0.1667, 0.5, 0.1176], ["Si", 0.3333, 0.8333, 0.1176], ["Si", 0.1667, 1.0, 0.1176], ["Si", 0.3333, 0.3333, 0.1176], ["Si", 0.5, 0.6667, 0.1176], ["Si", 0.5, 0.1667, 0.1176], ["Si", 0.6667, 0.5, 0.1176], ["Si", 0.8333, 0.8333, 0.1176], ["Si", 0.6667, 1.0, 0.1176], ["Si", 0.8333, 0.3333, 0.1176], ["Si", 0.0, 0.6667, 0.1176], ["Si", 0.0, 0.1667, 0.1176], ["C", 0.1667, 0.6667, 0.1323], ["C", 0.3333, 0.0, 0.1323], ["C", 0.1667, 0.1667, 0.1323], ["C", 0.3333, 0.5, 0.1323], ["C", 0.5, 0.8333, 0.1323], ["C", 0.5, 0.3333, 0.1323], ["C", 0.6667, 0.6667, 0.1323], ["C", 0.8333, 0.0, 0.1323], ["C", 0.6667, 0.1667, 0.1323], ["C", 0.8333, 0.5, 0.1323], ["C", 0.0, 0.8333, 0.1323], ["C", 0.0, 0.3333, 0.1323], ["Si", 0.1667, 0.6667, 0.1764], ["Si", 0.3333, 0.0, 0.1764], ["Si", 0.1667, 0.1667, 0.1764], ["Si", 0.3333, 0.5, 0.1764], ["Si", 0.5, 0.8333, 0.1764], ["Si", 0.5, 0.3333, 0.1764], ["Si", 0.6667, 0.6667, 0.1764], ["Si", 0.8333, 0.0, 0.1764], ["Si", 0.6667, 0.1667, 0.1764], ["Si", 0.8333, 0.5, 0.1764], ["Si", 0.0, 0.8333, 0.1764], ["Si", 0.0, 0.3333, 0.1764], ["C", 1.0, 0.5, 0.1909], ["C", 0.1667, 0.8333, 0.1909], ["C", 0.0, 0.0, 0.1909], ["C", 0.1667, 0.3333, 0.1909], ["C", 0.3333, 0.6667, 0.1909], ["C", 0.3333, 0.1667, 0.1909], ["C", 0.5, 0.5, 0.1909], ["C", 0.6667, 0.8333, 0.1909], ["C", 0.5, 1.0, 0.1909], ["C", 0.6667, 0.3333, 0.1909], ["C", 0.8333, 0.6667, 0.1909], ["C", 0.8333, 0.1667, 0.1909], ["Si", 1.0, 0.5, 0.2352], ["Si", 0.1667, 0.8333, 0.2352], ["Si", 0.0, 0.0, 0.2352], ["Si", 0.1667, 0.3333, 0.2352], ["Si", 0.3333, 0.6667, 0.2352], ["Si", 0.3333, 0.1667, 0.2352], ["Si", 0.5, 0.5, 0.2352], ["Si", 0.6667, 0.8333, 0.2352], ["Si", 0.5, 1.0, 0.2352], ["Si", 0.6667, 0.3333, 0.2352], ["Si", 0.8333, 0.6667, 0.2352], ["Si", 0.8333, 0.1667, 0.2352], ["C", 0.1667, 0.6667, 0.2499], ["C", 0.3333, 0.0, 0.2499], ["C", 0.1667, 0.1667, 0.2499], ["C", 0.3333, 0.5, 0.2499], ["C", 0.5, 0.8333, 0.2499], ["C", 0.5, 0.3333, 0.2499], ["C", 0.6667, 0.6667, 0.2499], ["C", 0.8333, 0.0, 0.2499], ["C", 0.6667, 0.1667, 0.2499], ["C", 0.8333, 0.5, 0.2499], ["C", 0.0, 0.8333, 0.2499], ["C", 0.0, 0.3333, 0.2499], ["H", 0.1667, 0.6667, 0.2749], ["H", 0.3333, 0.0, 0.2749], ["H", 0.1667, 0.1667, 0.2749], ["H", 0.3333, 0.5, 0.2749], ["H", 0.5, 0.8333, 0.2749], ["H", 0.5, 0.3333, 0.2749], ["H", 0.6667, 0.6667, 0.2749], ["H", 0.8333, 0.0, 0.2749], ["H", 0.6667, 0.1667, 0.2749], ["H", 0.8333, 0.5, 0.2749], ["H", 0.0, 0.8333, 0.2749], ["H", 0.0, 0.3333, 0.2749], ["O", 0.0717, 0.5469, 0.8509], ["Sn", 0.6824, 0.4795, 0.9333], ["O", 0.3378, 0.6736, 0.6791], ["O", 0.1254, 0.2114, 0.9108], ["O", 0.6443, 0.8275, 0.963], ["O", 0.3454, 0.0354, 0.7386], ["O", 0.6449, 0.7769, 0.7821], ["O", 0.2118, 0.0056, 0.9031], ["O", 0.3196, 0.6648, 0.9622], ["O", 0.9617, 0.1818, 0.7974], ["O", 0.6055, 0.8655, 0.8888], ["O", 0.8436, 0.18, 0.9588], ["Sn", 0.0244, 0.9991, 0.9196], ["O", 0.0236, 0.7092, 0.9055], ["O", 0.015, 0.3878, 0.748], ["O", 0.1777, 0.3473, 0.9642], ["O", 0.6796, 0.6854, 0.7268], ["O", 0.4921, 0.8653, 0.7317], ["Sn", 0.1606, 0.0137, 0.776], ["Sn", 0.8217, 0.9728, 0.7844], ["O", 0.5067, 0.9019, 0.8186], ["Sn", 0.3113, 0.3352, 0.9333], ["O", 0.822, 0.8476, 0.9147], ["Sn", 0.4956, 0.6865, 0.7117], ["Sn", 0.6626, 0.496, 0.7057], ["O", 0.7507, 0.4837, 0.8441], ["Sn", 0.4597, 0.3426, 0.7745], ["O", 0.4122, 0.4806, 0.7965], ["O", 0.9484, 0.5622, 0.7922], ["Lu", 0.4644, 0.011, 0.7781], ["Sn", 0.1478, 0.9473, 0.8559], ["O", 0.832, 0.6878, 0.679], ["Sn", 0.1415, 0.5123, 0.7112], ["O", 0.1685, 0.34, 0.6811], ["O", 0.8298, 0.1724, 0.6782], ["O", 0.0717, 0.9809, 0.7316], ["O", 0.7997, 0.9704, 0.8337], ["O", 0.3345, 0.7647, 0.9069], ["O", 0.4925, 0.9989, 0.6793], ["O", 0.9383, 0.8726, 0.7853], ["O", 0.4747, 0.3596, 0.7286], ["O", 0.3175, 0.5178, 0.7324], ["O", 0.8135, 0.6428, 0.9618], ["Sn", 0.1542, 0.6738, 0.9339], ["O", 0.0079, 0.4995, 0.6782], ["O", 0.0113, 0.0053, 0.9641], ["Sn", 0.9899, 0.1548, 0.8449], ["O", 0.3201, 0.1643, 0.9617], ["Lu", 0.8004, 0.6496, 0.8039], ["Sn", 0.7555, 0.8284, 0.8708], ["O", 0.4771, 0.3048, 0.9154], ["O", 0.4842, 0.0082, 0.9596], ["O", 0.1665, 0.844, 0.6768], ["O", 0.2206, 0.8702, 0.7882], ["O", 0.3656, 0.5021, 0.904], ["O", 0.1709, 0.8326, 0.9621], ["O", 0.8347, 0.5276, 0.7286], ["O", 0.9898, 0.9877, 0.8711], ["Sn", 0.9137, 0.5673, 0.8729], ["O", 0.806, 0.409, 0.9078], ["O", 0.9991, 0.0138, 0.6779], ["O", 0.1826, 0.6963, 0.7309], ["O", 0.2299, 0.229, 0.7635], ["O", 0.2629, 0.6162, 0.7961], ["O", 0.2588, 0.8483, 0.8488], ["Sn", 0.4137, 0.0915, 0.9261], ["O", 0.41, 0.1592, 0.7953], ["O", 0.6693, 0.5827, 0.896], ["O", 0.8946, 0.2053, 0.8805], ["Lu", 0.1716, 0.3861, 0.7832], ["O", 0.9835, 0.7474, 0.8405], ["Sn", 0.8315, 0.4004, 0.7612], ["Sn", 0.2185, 0.4994, 0.8724], ["O", 0.4964, 0.4986, 0.9606], ["O", 0.5107, 0.5245, 0.6786], ["Lu", 0.6841, 0.0713, 0.7135], ["Sn", 0.476, 0.6911, 0.81], ["Sn", 0.5454, 0.4396, 0.8588], ["O", 0.1664, 0.3499, 0.8396], ["O", 0.1004, 0.4795, 0.9104], ["Sn", 0.1377, 0.6899, 0.8133], ["O", 0.338, 0.1638, 0.6766], ["O", 0.3881, 0.6662, 0.8532], ["O", 0.499, 0.072, 0.8871], ["O", 0.6721, 0.4432, 0.782], ["Lu", 0.2321, 0.2041, 0.7106], ["Sn", 0.311, 0.8777, 0.7093], ["Sn", 0.9127, 0.3021, 0.9211], ["O", 0.647, 0.6706, 0.8388], ["Lu", 0.5002, 0.718, 0.9277], ["O", 0.667, 0.8462, 0.6803], ["Sn", 0.8729, 0.8681, 0.7105], ["Sn", 0.4498, 0.8848, 0.8665], ["O", 0.0004, 0.5044, 0.9619], ["O", 0.8146, 0.9953, 0.7373], ["O", 0.6622, 0.3422, 0.6785], ["O", 0.6572, 0.3247, 0.9629], ["O", 0.686, 0.1838, 0.7569], ["O", 0.1494, 0.0793, 0.8229]]}, "structure_after_r2scan": {"lattice_angstrom": [[9.228, 5.328, 0.0], [-9.228, 5.328, 0.0], [0.0, 0.0, 42.829]], "sites_fractional": [["Si", 0.0035, 0.5004, 0.6407], ["Si", 0.1696, 0.8367, 0.6399], ["Si", 0.0006, 0.003, 0.6402], ["Si", 0.166, 0.3338, 0.6419], ["Si", 0.3354, 0.6684, 0.6401], ["Si", 0.3358, 0.1676, 0.6396], ["Si", 0.5024, 0.5035, 0.6401], ["Si", 0.6682, 0.8364, 0.6413], ["Si", 0.4995, 0.0017, 0.6411], ["Si", 0.6671, 0.3352, 0.6402], ["Si", 0.8375, 0.6716, 0.6406], ["Si", 0.8347, 0.1696, 0.641], ["C", 0.1684, 0.6675, 0.6253], ["C", 0.3349, 0.0007, 0.6245], ["C", 0.1664, 0.1683, 0.6255], ["C", 0.3329, 0.4999, 0.626], ["C", 0.501, 0.8345, 0.6258], ["C", 0.5004, 0.3361, 0.6248], ["C", 0.6685, 0.6696, 0.6255], ["C", 0.8325, 0.0004, 0.6254], ["C", 0.6655, 0.167, 0.6256], ["C", 0.8355, 0.5024, 0.626], ["C", 0.0014, 0.8357, 0.6253], ["C", 0.0007, 0.3328, 0.6251], ["Si", 0.1674, 0.6671, 0.5815], ["Si", 0.3343, 0.0005, 0.5812], ["Si", 0.1668, 0.1675, 0.5816], ["Si", 0.3332, 0.4999, 0.5817], ["Si", 0.5007, 0.834, 0.5816], ["Si", 0.5005, 0.3343, 0.5813], ["Si", 0.6675, 0.6678, 0.5815], ["Si", 0.8333, 0.0002, 0.5816], ["Si", 0.6666, 0.1668, 0.5817], ["Si", 0.8343, 0.501, 0.5817], ["Si", 0.0005, 0.8341, 0.5814], ["Si", 0.0006, 0.3334, 0.5815], ["C", 0.1667, 0.5, 0.5665], ["C", 0.3333, 0.8333, 0.5665], ["C", 0.1667, 1.0, 0.5665], ["C", 0.3333, 0.3333, 0.5665], ["C", 0.5, 0.6667, 0.5665], ["C", 0.5, 0.1667, 0.5665], ["C", 0.6667, 0.5, 0.5665], ["C", 0.8333, 0.8333, 0.5665], ["C", 0.6667, 1.0, 0.5665], ["C", 0.8333, 0.3333, 0.5665], ["C", 0.0, 0.6667, 0.5665], ["C", 0.0, 0.1667, 0.5665], ["Si", 0.1667, 0.5, 0.5223], ["Si", 0.3333, 0.8333, 0.5223], ["Si", 0.1667, 1.0, 0.5223], ["Si", 0.3333, 0.3333, 0.5223], ["Si", 0.5, 0.6667, 0.5223], ["Si", 0.5, 0.1667, 0.5223], ["Si", 0.6667, 0.5, 0.5223], ["Si", 0.8333, 0.8333, 0.5223], ["Si", 0.6667, 1.0, 0.5223], ["Si", 0.8333, 0.3333, 0.5223], ["Si", 0.0, 0.6667, 0.5223], ["Si", 0.0, 0.1667, 0.5223], ["C", 0.1667, 0.6667, 0.5075], ["C", 0.3333, 0.0, 0.5075], ["C", 0.1667, 0.1667, 0.5075], ["C", 0.3333, 0.5, 0.5075], ["C", 0.5, 0.8333, 0.5075], ["C", 0.5, 0.3333, 0.5075], ["C", 0.6667, 0.6667, 0.5075], ["C", 0.8333, 0.0, 0.5075], ["C", 0.6667, 0.1667, 0.5075], ["C", 0.8333, 0.5, 0.5075], ["C", 0.0, 0.8333, 0.5075], ["C", 0.0, 0.3333, 0.5075], ["Si", 0.1667, 0.6667, 0.4635], ["Si", 0.3333, 0.0, 0.4635], ["Si", 0.1667, 0.1667, 0.4635], ["Si", 0.3333, 0.5, 0.4635], ["Si", 0.5, 0.8333, 0.4635], ["Si", 0.5, 0.3333, 0.4635], ["Si", 0.6667, 0.6667, 0.4635], ["Si", 0.8333, 0.0, 0.4635], ["Si", 0.6667, 0.1667, 0.4635], ["Si", 0.8333, 0.5, 0.4635], ["Si", 0.0, 0.8333, 0.4635], ["Si", 0.0, 0.3333, 0.4635], ["C", 1.0, 0.5, 0.4489], ["C", 0.1667, 0.8333, 0.4489], ["C", 0.0, 0.0, 0.4489], ["C", 0.1667, 0.3333, 0.4489], ["C", 0.3333, 0.6667, 0.4489], ["C", 0.3333, 0.1667, 0.4489], ["C", 0.5, 0.5, 0.4489], ["C", 0.6667, 0.8333, 0.4489], ["C", 0.5, 1.0, 0.4489], ["C", 0.6667, 0.3333, 0.4489], ["C", 0.8333, 0.6667, 0.4489], ["C", 0.8333, 0.1667, 0.4489], ["Si", 1.0, 0.5, 0.4047], ["Si", 0.1667, 0.8333, 0.4047], ["Si", 0.0, 0.0, 0.4047], ["Si", 0.1667, 0.3333, 0.4047], ["Si", 0.3333, 0.6667, 0.4047], ["Si", 0.3333, 0.1667, 0.4047], ["Si", 0.5, 0.5, 0.4047], ["Si", 0.6667, 0.8333, 0.4047], ["Si", 0.5, 1.0, 0.4047], ["Si", 0.6667, 0.3333, 0.4047], ["Si", 0.8333, 0.6667, 0.4047], ["Si", 0.8333, 0.1667, 0.4047], ["C", 0.1667, 0.6667, 0.39], ["C", 0.3333, 0.0, 0.39], ["C", 0.1667, 0.1667, 0.39], ["C", 0.3333, 0.5, 0.39], ["C", 0.5, 0.8333, 0.39], ["C", 0.5, 0.3333, 0.39], ["C", 0.6667, 0.6667, 0.39], ["C", 0.8333, 0.0, 0.39], ["C", 0.6667, 0.1667, 0.39], ["C", 0.8333, 0.5, 0.39], ["C", 0.0, 0.8333, 0.39], ["C", 0.0, 0.3333, 0.39], ["H", 0.1667, 0.6667, 0.365], ["H", 0.3333, 0.0, 0.365], ["H", 0.1667, 0.1667, 0.365], ["H", 0.3333, 0.5, 0.365], ["H", 0.5, 0.8333, 0.365], ["H", 0.5, 0.3333, 0.365], ["H", 0.6667, 0.6667, 0.365], ["H", 0.8333, 0.0, 0.365], ["H", 0.6667, 0.1667, 0.365], ["H", 0.8333, 0.5, 0.365], ["H", 0.0, 0.8333, 0.365], ["H", 0.0, 0.3333, 0.365], ["Si", 0.9997, 0.4988, 0.9995], ["Si", 0.1651, 0.8304, 0.999], ["Si", 0.0005, 0.9985, 0.0004], ["Si", 0.1685, 0.3334, 0.0002], ["Si", 0.3306, 0.6649, 0.0004], ["Si", 0.3309, 0.1631, 0.0], ["Si", 0.5004, 0.4994, 0.9994], ["Si", 0.6648, 0.8324, 0.9992], ["Si", 0.4976, 0.9993, 0.9977], ["Si", 0.6659, 0.3291, 0.0008], ["Si", 0.8299, 0.6604, 0.9989], ["Si", 0.8359, 0.1672, 0.9975], ["C", 0.1642, 0.6646, 0.015], ["C", 0.331, 0.9974, 0.0142], ["C", 0.1666, 0.1654, 0.0153], ["C", 0.3347, 0.4998, 0.0149], ["C", 0.4966, 0.8331, 0.0144], ["C", 0.4981, 0.331, 0.0144], ["C", 0.6655, 0.6644, 0.0144], ["C", 0.8322, 0.9994, 0.0139], ["C", 0.6662, 0.1619, 0.0138], ["C", 0.832, 0.4959, 0.0151], ["C", 0.997, 0.8285, 0.014], ["C", 0.9996, 0.3316, 0.0141], ["Si", 0.1664, 0.6667, 0.0586], ["Si", 0.3333, 0.9997, 0.0583], ["Si", 0.1672, 0.167, 0.0588], ["Si", 0.3343, 0.5005, 0.0586], ["Si", 0.4998, 0.834, 0.0582], ["Si", 0.4997, 0.3334, 0.0585], ["Si", 0.6667, 0.6665, 0.0583], ["Si", 0.8333, 0.0006, 0.058], ["Si", 0.667, 0.1656, 0.0581], ["Si", 0.8337, 0.4999, 0.0586], ["Si", 0.9996, 0.8323, 0.0582], ["Si", 0.9999, 0.3331, 0.0582], ["C", 0.1667, 0.5, 0.0734], ["C", 0.3333, 0.8333, 0.0734], ["C", 0.1667, 1.0, 0.0734], ["C", 0.3333, 0.3333, 0.0734], ["C", 0.5, 0.6667, 0.0734], ["C", 0.5, 0.1667, 0.0734], ["C", 0.6667, 0.5, 0.0734], ["C", 0.8333, 0.8333, 0.0734], ["C", 0.6667, 1.0, 0.0734], ["C", 0.8333, 0.3333, 0.0734], ["C", 0.0, 0.6667, 0.0734], ["C", 0.0, 0.1667, 0.0734], ["Si", 0.1667, 0.5, 0.1176], ["Si", 0.3333, 0.8333, 0.1176], ["Si", 0.1667, 1.0, 0.1176], ["Si", 0.3333, 0.3333, 0.1176], ["Si", 0.5, 0.6667, 0.1176], ["Si", 0.5, 0.1667, 0.1176], ["Si", 0.6667, 0.5, 0.1176], ["Si", 0.8333, 0.8333, 0.1176], ["Si", 0.6667, 1.0, 0.1176], ["Si", 0.8333, 0.3333, 0.1176], ["Si", 0.0, 0.6667, 0.1176], ["Si", 0.0, 0.1667, 0.1176], ["C", 0.1667, 0.6667, 0.1323], ["C", 0.3333, 0.0, 0.1323], ["C", 0.1667, 0.1667, 0.1323], ["C", 0.3333, 0.5, 0.1323], ["C", 0.5, 0.8333, 0.1323], ["C", 0.5, 0.3333, 0.1323], ["C", 0.6667, 0.6667, 0.1323], ["C", 0.8333, 0.0, 0.1323], ["C", 0.6667, 0.1667, 0.1323], ["C", 0.8333, 0.5, 0.1323], ["C", 0.0, 0.8333, 0.1323], ["C", 0.0, 0.3333, 0.1323], ["Si", 0.1667, 0.6667, 0.1764], ["Si", 0.3333, 0.0, 0.1764], ["Si", 0.1667, 0.1667, 0.1764], ["Si", 0.3333, 0.5, 0.1764], ["Si", 0.5, 0.8333, 0.1764], ["Si", 0.5, 0.3333, 0.1764], ["Si", 0.6667, 0.6667, 0.1764], ["Si", 0.8333, 0.0, 0.1764], ["Si", 0.6667, 0.1667, 0.1764], ["Si", 0.8333, 0.5, 0.1764], ["Si", 0.0, 0.8333, 0.1764], ["Si", 0.0, 0.3333, 0.1764], ["C", 1.0, 0.5, 0.1909], ["C", 0.1667, 0.8333, 0.1909], ["C", 0.0, 0.0, 0.1909], ["C", 0.1667, 0.3333, 0.1909], ["C", 0.3333, 0.6667, 0.1909], ["C", 0.3333, 0.1667, 0.1909], ["C", 0.5, 0.5, 0.1909], ["C", 0.6667, 0.8333, 0.1909], ["C", 0.5, 1.0, 0.1909], ["C", 0.6667, 0.3333, 0.1909], ["C", 0.8333, 0.6667, 0.1909], ["C", 0.8333, 0.1667, 0.1909], ["Si", 1.0, 0.5, 0.2352], ["Si", 0.1667, 0.8333, 0.2352], ["Si", 0.0, 0.0, 0.2352], ["Si", 0.1667, 0.3333, 0.2352], ["Si", 0.3333, 0.6667, 0.2352], ["Si", 0.3333, 0.1667, 0.2352], ["Si", 0.5, 0.5, 0.2352], ["Si", 0.6667, 0.8333, 0.2352], ["Si", 0.5, 1.0, 0.2352], ["Si", 0.6667, 0.3333, 0.2352], ["Si", 0.8333, 0.6667, 0.2352], ["Si", 0.8333, 0.1667, 0.2352], ["C", 0.1667, 0.6667, 0.2499], ["C", 0.3333, 0.0, 0.2499], ["C", 0.1667, 0.1667, 0.2499], ["C", 0.3333, 0.5, 0.2499], ["C", 0.5, 0.8333, 0.2499], ["C", 0.5, 0.3333, 0.2499], ["C", 0.6667, 0.6667, 0.2499], ["C", 0.8333, 0.0, 0.2499], ["C", 0.6667, 0.1667, 0.2499], ["C", 0.8333, 0.5, 0.2499], ["C", 0.0, 0.8333, 0.2499], ["C", 0.0, 0.3333, 0.2499], ["H", 0.1667, 0.6667, 0.2749], ["H", 0.3333, 0.0, 0.2749], ["H", 0.1667, 0.1667, 0.2749], ["H", 0.3333, 0.5, 0.2749], ["H", 0.5, 0.8333, 0.2749], ["H", 0.5, 0.3333, 0.2749], ["H", 0.6667, 0.6667, 0.2749], ["H", 0.8333, 0.0, 0.2749], ["H", 0.6667, 0.1667, 0.2749], ["H", 0.8333, 0.5, 0.2749], ["H", 0.0, 0.8333, 0.2749], ["H", 0.0, 0.3333, 0.2749], ["O", 0.0729, 0.5195, 0.8498], ["Sn", 0.6963, 0.4716, 0.9333], ["O", 0.3396, 0.6676, 0.679], ["O", 0.1431, 0.1902, 0.9096], ["O", 0.6467, 0.823, 0.9626], ["O", 0.3491, 0.0141, 0.74], ["O", 0.6474, 0.7524, 0.7822], ["O", 0.2262, 0.9845, 0.9032], ["O", 0.3193, 0.6583, 0.9623], ["O", 0.9631, 0.1564, 0.7983], ["O", 0.606, 0.8329, 0.8886], ["O", 0.841, 0.172, 0.9591], ["Sn", 0.0397, 0.9778, 0.9205], ["O", 0.0303, 0.695, 0.9029], ["O", 0.0171, 0.3655, 0.7473], ["O", 0.1782, 0.339, 0.9627], ["O", 0.6813, 0.6697, 0.7263], ["O", 0.4921, 0.8446, 0.7312], ["Sn", 0.1649, 0.9886, 0.7753], ["Sn", 0.8235, 0.9479, 0.7854], ["O", 0.5164, 0.8797, 0.8191], ["Sn", 0.318, 0.3221, 0.9339], ["O", 0.8333, 0.8341, 0.9159], ["Sn", 0.4955, 0.6683, 0.7113], ["Sn", 0.6627, 0.4808, 0.7067], ["O", 0.7512, 0.4533, 0.8434], ["Sn", 0.4623, 0.3188, 0.7747], ["O", 0.4142, 0.457, 0.796], ["O", 0.9522, 0.5398, 0.7914], ["Lu", 0.4711, 0.9898, 0.7792], ["Sn", 0.1523, 0.9193, 0.8562], ["O", 0.835, 0.6787, 0.6791], ["Sn", 0.1392, 0.4956, 0.711], ["O", 0.165, 0.3326, 0.6805], ["O", 0.8293, 0.166, 0.6781], ["O", 0.0785, 0.9625, 0.7304], ["O", 0.8085, 0.9412, 0.8352], ["O", 0.3394, 0.7531, 0.9071], ["O", 0.4941, 0.9913, 0.6795], ["O", 0.9408, 0.8477, 0.7834], ["O", 0.4749, 0.3438, 0.7288], ["O", 0.3165, 0.4981, 0.7309], ["O", 0.8181, 0.638, 0.9614], ["Sn", 0.1578, 0.6659, 0.9336], ["O", 0.0101, 0.4932, 0.6778], ["O", 0.0104, 0.0074, 0.9635], ["Sn", 0.9985, 0.1265, 0.8455], ["O", 0.327, 0.159, 0.9611], ["Lu", 0.804, 0.6272, 0.8039], ["Sn", 0.7601, 0.7977, 0.8727], ["O", 0.4909, 0.2967, 0.9143], ["O", 0.4885, 0.001, 0.9595], ["O", 0.171, 0.8398, 0.6772], ["O", 0.2254, 0.8462, 0.7879], ["O", 0.3723, 0.4838, 0.9031], ["O", 0.1668, 0.8259, 0.961], ["O", 0.8345, 0.498, 0.7272], ["O", 0.0008, 0.9632, 0.8723], ["Sn", 0.9171, 0.5423, 0.872], ["O", 0.8132, 0.3919, 0.9079], ["O", 0.9974, 0.0069, 0.6783], ["O", 0.1781, 0.6784, 0.7303], ["O", 0.2323, 0.2057, 0.7639], ["O", 0.2687, 0.5938, 0.795], ["O", 0.2662, 0.8255, 0.8478], ["Sn", 0.4277, 0.0834, 0.9248], ["O", 0.4175, 0.1388, 0.7959], ["O", 0.6905, 0.5697, 0.8942], ["O", 0.9135, 0.1945, 0.8805], ["Lu", 0.1732, 0.3615, 0.7837], ["O", 0.9868, 0.7217, 0.8396], ["Sn", 0.8331, 0.3771, 0.7612], ["Sn", 0.219, 0.4718, 0.8722], ["O", 0.499, 0.4934, 0.9599], ["O", 0.512, 0.5166, 0.6786], ["Lu", 0.6869, 0.0487, 0.713], ["Sn", 0.48, 0.6662, 0.8108], ["Sn", 0.5518, 0.4172, 0.8598], ["O", 0.1716, 0.3238, 0.8392], ["O", 0.1071, 0.468, 0.9102], ["Sn", 0.143, 0.6653, 0.8127], ["O", 0.3355, 0.1623, 0.6765], ["O", 0.3842, 0.642, 0.8527], ["O", 0.5126, 0.0547, 0.8866], ["O", 0.6761, 0.4232, 0.7808], ["Lu", 0.2269, 0.1951, 0.7109], ["Sn", 0.3125, 0.86, 0.7096], ["Sn", 0.9236, 0.2874, 0.9214], ["O", 0.6475, 0.6437, 0.839], ["Lu", 0.4966, 0.6997, 0.9292], ["O", 0.6671, 0.838, 0.6804], ["Sn", 0.8789, 0.8527, 0.7108], ["Sn", 0.4559, 0.863, 0.8668], ["O", 0.0033, 0.5012, 0.9614], ["O", 0.8193, 0.9755, 0.7377], ["O", 0.6591, 0.3348, 0.6775], ["O", 0.6604, 0.3173, 0.9631], ["O", 0.6894, 0.1608, 0.7569], ["O", 0.1504, 0.0483, 0.8226]]}, "definitions": "The barrier for holes is the channel's valence edge less the insulator's, and that for electrons is the insulator's conduction edge less the channel's. By our own rule, the glass's valence edge passes over one filled level for every 20 anions, which in oxides usually puts it 0.2 to 0.7 eV under the highest, and with nitrogen can put it further. Its conduction edge passes over up to as many empty levels that are spread over fewer than ten atoms.", "run_times": ["r²SCAN and HSE06 on the channel's crystal (8 atoms): 8 s on 16 vCPUs (Intel Xeon).", "melt, quench and vibrations of the glass with PET-MAD, 6 runs (116 atoms): 1,547 to 3,059 s each on 4 vCPUs (AMD EPYC).", "r²SCAN relaxation of the glass in the DFT code, 6 runs (116 atoms): 256 to 1,118 s each on 16 vCPUs (AMD EPYC, Intel Xeon).", "levels of the glass in the DFT code, once with HSE06 and twice with dielectric-dependent PBE0, 6 runs (116 atoms): 497 to 1,240 s each on 16 vCPUs (AMD EPYC, Intel Xeon).", "melt and quench of the insulator on the channel with PET-MAD, 10 runs (267 atoms): 672 to 1,689 s each on 16 vCPUs (AMD EPYC, Intel Xeon).", "r²SCAN relaxation of the stack in the DFT code, 10 runs (363 atoms): 259 to 654 s each on 16 vCPUs (AMD EPYC, Intel Xeon)."]}